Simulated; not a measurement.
{"formula": "LaRh", "space_group": "Cmcm", "property": "relaxed structure and ground state", "method": {"name": "PBE", "program": "dft", "in_general": "The crystal is relaxed with density functional theory in a plane-wave PAW code, using PBE, a GGA functional, with spin. DFT starts from a learned potential's guess (PET-MAD or PET-OMat) where that lies near the starting structure, and from the starting structure too where the guess goes far. A few collinear magnetic orders are tried wherever a moment survives, and the relaxation keeps the starting symmetry unless such an order lowers it. All this is at 0 K, for perfectly ordered crystals, without zero-point energy, spin–orbit coupling, a Hubbard U or long-range dispersion forces."}, "structure": {"cell": {"a": 3.996, "b": 11.417, "c": 4.194}, "sites": [["La", "4c", 0, 0.1388, 0.25], ["Rh", "4c", 0, 0.4117, 0.25]], "relaxed_in": "PBE", "starting_structure": "a calculated one from the Materials Project", "before_relaxation": {"space_group": "Cmcm", "cell": {"a": 3.965, "b": 11.485, "c": 4.148}, "sites": [["La", "4c", 0, 0.1386, 0.25], ["Rh", "4c", 0, 0.4116, 0.25]]}}, "values": {"volume_Å3_per_atom": 23.92, "density_g_per_cm3": 8.39, "formation_energy_eV_per_atom": -0.712, "band_gap_eV": 0.0, "magnetic_order": "none"}, "notes_on_the_results": {"notes": ["Relaxed LaRh: space group Cmcm, 4 atoms in the primitive cell, 23.92 Å³ per atom, 8.39 g/cm³", "Neighbours: La has 7 Rh (4 at 2.95, 1 at 3.11 and 2 at 3.27 Å) and 8 La (2 at 3.80, 4 at 3.85 and 2 at 4.00 Å). Rh has 2 Rh at 2.91 Å and 7 La (4 at 2.95, 1 at 3.11 and 2 at 3.27 Å).", "Formation energy: −0.712 eV per atom, from double hcp La (space group P6_3/mmc) and fcc Rh (space group Fm-3m).", "Magnetism: no moments. No lower state came from starting with parallel spins.", "Band gap (PBE): none, so it is a metal. The density of states at the Fermi level, averaged over about 0.1 eV, is 0.39 per eV per atom."]}, "run_times": {"this_calculation": ["PBE single point, 4 runs (4 atoms): from 4 s (120 k-points, spin-polarised) to 7 s (324 k-points, spin-polarised, light settings) on 4 vCPUs (AMD EPYC), summing to 20 s.", "PBE relaxation (4 atoms, 400 k-points, 7 steps): 12 s on 4 vCPUs (AMD EPYC).", "PBE relaxation (4 atoms, 2,112 k-points, 5 steps): 15 s on 16 vCPUs (AMD EPYC).", "PBE single point with band energies (4 atoms, 480 k-points, bands at 358 k-points): 8 s on 4 vCPUs (AMD EPYC).", "Together these used 6.7 vCPU-minutes."]}}